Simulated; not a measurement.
{"formula": "VWPt14", "space_group": "P4/mmm", "property": "a calculation that gave no result", "of": {"calculation": "a calculation of field gradients", "settings": {"element": "Pt", "spin_orbit": false}}, "method": {"name": "a calculation of field gradients, for the crystal as relaxed in r²SCAN", "program": "dft"}, "notes": ["The remaining notes are on the crystal's structure and ground state.", "r²SCAN can give a metal moments that are too large, or that the real one lacks, and can choose the wrong order."], "structure": {"cell": {"a": 5.535, "c": 7.91}, "sites": [["V", "1a", 0, 0, 0], ["W", "1c", 0.5, 0.5, 0], ["Pt", "1b", 0, 0, 0.5], ["Pt", "1d", 0.5, 0.5, 0.5], ["Pt", "2e", 0, 0.5, 0.5], ["Pt", "2f", 0, 0.5, 0], ["Pt", "8r", 0.2501, 0.2501, 0.2401]], "relaxed_in": "r²SCAN", "starting_structure": "a calculated one from the Alexandria database"}, "ground_state": {"method": "r²SCAN", "program": "dft", "energy_above_hull_meV_per_atom": 24, "magnetic_order": "antiferromagnetic"}, "notes_on_the_results": {"notes": ["The electrons settled in another state when they were calculated again."]}, "run_times": {"this_calculation": ["r²SCAN single point with electric field gradients, 3 runs (32 atoms, 196 k-points, spin-polarised, 800 eV cutoff): 6.0 to 8.5 min each on 16 vCPUs (Intel Xeon), summing to 21 min."]}}